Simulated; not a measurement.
{"formula": "BaYFe2O5", "space_group": "Pmma", "property": "relaxed structure and formation energy", "method": {"name": "r²SCAN+U (U = 2.5 eV on Fe)", "program": "dft", "known_error": "On oxides and halides with a U in our tests, it missed measured formation enthalpies by 0.03 eV per atom and volumes by 1% on average. Its competing phases and elements may have used any of our builds. Put on one zero, their energies agreed within 0.13 meV per atom in nine of ten, but about one magnetic run in fifty ended in another state."}, "notes": ["The hull is built from a list of measured and predicted phases of these elements, in the same method. Most of those were relaxed by a learned potential and then loosely by DFT, which in a few left the potential's cell as it was.", "The energies of the metals with a U, and of O₂, F₂ and Cl₂, each have a shift that is fitted to measured formation enthalpies.", "A label such as Fe1 counts that element's sites, in the structure's order.", "The formation energy is relative to bcc Ba, hcp Y (ferromagnetic in r²SCAN, unlike the real metal; the moments lower that metal by about 40 meV per Y atom), Fe's fitted energy and O₂'s fitted energy.", "Its gap is called direct or indirect in the zone of the magnetic cell, which is twice as large as the crystal's primitive cell and folds its bands.", "In our tests on oxides, the gap in r²SCAN with a U missed measured ones by 0.5 eV on average, and was about as often too wide as too narrow.", "r²SCAN+U can choose the wrong magnetic order, or give one to a crystal that really has none."], "caution": "Some of these results are doubtful; see the notes after them.", "values": {"formation_energy_eV_per_atom": -2.611, "energy_above_hull_meV_per_atom": 19, "band_gap_eV": 1.34, "gap_is_direct": false, "least_direct_gap_eV": 1.42, "density_g_per_cm3": 5.91, "volume_Å3_per_atom": 13.04, "magnetic_order": "antiferromagnetic", "kind_of_order_is_decided_in_this_method": true, "net_moment_μB_per_formula_unit": 0.0, "dimensions_of_bonding": 3, "is_polar": false, "nearest_neighbours_Å": {"Fe–O": 1.89, "Y–O": 2.39, "Ba–O": 2.79}, "neighbours": {"Ba": "12 O at 2.79 to 3.17 Å [BaO₁₂ cuboctahedron]", "Y": "8 O (4 at 2.39, 2 at 2.42 and 2 at 2.46 Å) [YO₈ cube]", "Fe1": "5 O (1 at 1.89, 2 at 1.96 and 2 at 1.97 Å) [FeO₅ square pyramid]", "Fe2": "5 O (2 at 1.96, 1 at 2.07 and 2 at 2.15 Å) [FeO₅ square pyramid]", "O1, O2 and O4": "2 Fe at 1.96 to 2.15 Å (154 to 158° apart), 2 Y at 2.39 to 2.46 Å and 2 Ba at 3.05 to 3.17 Å", "O3": "2 Fe at 1.89 and 2.07 Å (180° apart) and 4 Ba at 2.79 Å"}, "shortest_distances_of_other_pairs_Å": {"Y–Fe": 3.29, "Ba–Fe": 3.39, "Fe–Fe": 3.6, "Ba–Y": 3.78, "Ba–Ba": 3.84, "Y–Y": 3.84}, "lowest_mixture_of_other_formulas": [{"formula": "BaYFeO4", "space_group": "Pnma", "share_of_atoms": 0.518, "formation_energy_eV_per_atom": -2.96, "structure_is_from": "the Materials Project"}, {"formula": "BaFe2O4", "space_group": "Cmc2_1", "share_of_atoms": 0.259, "formation_energy_eV_per_atom": -2.172, "structure_is_from": "the Materials Project"}, {"formula": "YFeO3", "space_group": "Pnma", "share_of_atoms": 0.185, "formation_energy_eV_per_atom": -2.871, "structure_is_from": "the Materials Project"}, {"formula": "Fe", "share_of_atoms": 0.037}], "energy_above_that_mixture_meV_per_atom": 19}, "measured": ["Measured at an unlisted temperature: a = 8.016 Å, b = 3.852 Å and c = 7.554 Å (Woodward and Karen, Inorganic Chemistry, 2003; COD 4313204). The relaxed volume is 0.6% larger. In the measured cell, the relaxed fractional coordinates put every atom within 0.06 Å of its measured place.", "The measured magnetic order is antiferromagnetic (quoted by Chang et al., arXiv:cond-mat/0702181, 2007).", "A real order can be non-collinear, or repeat over a longer distance than any of the few arrangements that are calculated.", "Measured: volume 12.89 Å³/atom (diffraction).", "Measured: volume 12.97 Å³/atom (diffraction)."], "structure": {"cell": {"a": 8.069, "b": 3.844, "c": 7.568}, "sites": [["Ba", "2a", 0, 0, 0], ["Y", "2c", 0, 0, 0.5], ["Fe", "2f", 0.25, 0.5, 0.255], ["Fe", "2f", 0.25, 0.5, 0.731], ["O", "2e", 0.25, 0, 0.3143], ["O", "2e", 0.25, 0, 0.6775], ["O", "2f", 0.25, 0.5, 0.0051], ["O", "4j", 0.0127, 0.5, 0.3126]], "relaxed_in": "r²SCAN+U (U = 2.5 eV on Fe)", "before_relaxation": {"source": "a measured one from the Crystallography Open Database", "space_group": "Pmma", "cell": {"a": 8.016, "b": 3.852, "c": 7.554}, "sites": [["Ba", "2a", 0, 0, 0], ["Y", "2c", 0, 0, 0.5], ["Fe", "2f", 0.25, 0.5, 0.2568], ["Fe", "2f", 0.25, 0.5, 0.7338], ["O", "2e", 0.25, 0, 0.307], ["O", "2e", 0.25, 0, 0.6757], ["O", "2f", 0.25, 0.5, 0.0008], ["O", "4j", 0.0117, 0.5, 0.313]]}}, "notes_on_the_results": {"notes": ["A learned potential took the relaxation's first steps, and DFT finished it. Its relaxation looked for no distortion of lower symmetry, except any that an order of spins or orbitals brings. A separate calculation of its harmonic phonons, in the same method, gave an imaginary mode. That may mean that the crystal would distort at 0 K, but in a metal or a magnet it can also be only an error of that calculation. These values are for the structure as given.", "Through its 12 O, Ba shares faces with 4 Ba, 2 Y and 8 Fe, and corners with 4 Ba and 8 Y. Through its 8 O, Y shares faces with 2 Ba, edges with 4 Y and 8 Fe, and corners with 8 Ba. Through its 5 O, each Fe shares faces with 4 Ba, edges with 4 Y, and corners with 5 Fe (Fe–O–Fe 154 to 180°).", "Another structure of this formula, one from the Materials Project in space group P4/mmm, lies 17 meV per atom above the crystal.", "The lowest calculated mixture of competing phases rests on the fitted energy of Fe, with which that metal's compounds are usually off by 0.1 eV for each of its atoms, and seldom by over 0.3. Alloys and other metal-rich compounds of Fe are left out in r²SCAN+U, and one of them might lower the mixture.", "Occupations of the d shells' natural orbitals, out of 1 for each spin, with U = 2.5 eV on Fe: Fe1, majority 1.00 × 3, 0.99, 0.98 and minority 0.29, 0.24, 0.17, 0.15, 0.09; Fe2, majority 1.00, 0.99 × 2, 0.98, 0.96 and minority 0.98, 0.17, 0.08 × 2, 0.06.", "The electrons with a U may settle in several states, and this is the lowest that a search found in this cell."]}, "run_times": {"relaxation_and_ground_state": ["r²SCAN+U single point (18 atoms, 40 k-points, spin-polarised): 30 s on 4 vCPUs (AMD EPYC).", "r²SCAN+U search for the lowest filling of the orbitals, 2 runs (spin-polarised, light settings): 21 s (36 atoms, 8 k-points) and 86 s (18 atoms, 12 k-points) on 4 vCPUs (AMD EPYC).", "r²SCAN+U single point, 13 runs (18 atoms): from 15 s (84 k-points, light settings) to 40 s (84 k-points, spin-polarised, light settings) on 4 vCPUs (AMD EPYC), summing to 6.1 min.", "r²SCAN+U single point, 23 runs (spin-polarised): from 11 s to 45 s (both of those: 36 atoms, 3×3×3 k-mesh, light settings) on 16 vCPUs, summing to 7.6 min.", "r²SCAN+U relaxation, 4 runs (spin-polarised): from 16 s (18 atoms, 160 k-points, 2 steps) to 44 s (36 atoms, 96 k-points, 2 steps) on 16 vCPUs (AMD EPYC), summing to 2.1 min.", "r²SCAN+U single point with band energies, 3 runs (36 atoms, 96 k-points, spin-polarised): from 33 s (bands at 11 k-points) to 1.8 min (bands at 53 k-points) on 16 vCPUs, summing to 3.1 min.", "Together these used 4.0 vCPU-hours."]}}